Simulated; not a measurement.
{"formula": "Ni3(P2O7)2", "space_group": "P2_1/c", "property": "orbital make-up of the electronic states", "method": {"name": "r²SCAN+U (U = 2.4 eV on Ni), with Löwdin's projections of the states", "program": "our DFT code", "known_error": "In our tests on eleven compounds of Cr to Ni, VASP's U, which acts on other orbitals than our DFT code's, gave the d states 1 to 9 points more of the valence edge, in one made the lowest empty state another band's, and moved the d states' centre up by up to 0.4 eV and the anion's p down by up to 0.6 in the five where those were compared, while another choice of orbitals often changes a share by 10 to 60% of itself."}, "notes": ["Our DFT code projects the states on free atoms' orbitals, made orthogonal by Löwdin's method, and our own script averages over energy, so counts and shares are approximate.", "A shell's centre is the mean energy of the middle 80% of its filled states, over all its element's atoms, and its marks are the means around their 10% and 90% points. Its count includes its share of the bonds, so a formally empty shell has one too.", "What a shell has below the lowest energy that is counted, as in the 2s bands of N, O and F, is left out, so its count can be short.", "Energies are from the Fermi level, and states are counted down to −12 eV. A shell may have gaps between its marks, so its centre is a mean and needn't be a level. Weight in a distant band can pull a mark far out, and the centre too.", "The U lowers the filled states of the shell that it acts on and raises the empty ones, so these figures depend on its size.", "Densities of states are of both spins, and are converged to about 5%, except beside narrow peaks and in dips. Those at the Fermi level are averaged over about 0.1 eV, so beside a steep edge they take in its tail.", "The rest of the states lies in shells that aren't named, such as most elements' outer s, or in no orbital, as between the atoms. Most metals' empty p shells aren't projected on, so their neighbours' counts and shares take in part of that weight.", "The remaining notes are on the crystal's structure and ground state.", "r²SCAN+U can choose the wrong magnetic order, or give one to a crystal that really has none."], "caution": "The crystal's structure or ground state is in some doubt; see the notes after the results.", "values": {"filled_shells": {"Ni 3d": {"electrons_per_atom": 8.1, "centre_eV": -3.23, "lower_mark_eV": -5.8, "upper_mark_eV": -1.3}, "P 3p": {"electrons_per_atom": 1.1, "centre_eV": -5.85, "lower_mark_eV": -9.4, "upper_mark_eV": -2.4}, "O 2p": {"electrons_per_atom": 5.0, "centre_eV": -3.54, "lower_mark_eV": -7.4, "upper_mark_eV": -0.9}}, "states_at_the_fermi_level_per_eV_per_atom": 0.057, "mean_states_per_eV_per_atom_in_ranges_from_the_fermi_level": {"−1.5 to 0 eV": 0.55, "−0.3 to 0 eV": 0.13, "0 to 0.3 eV": 0.29, "0 to 1.5 eV": 0.064}, "shares_at_the_fermi_level_percent": {"O 2p": 67, "Ni 3d": 28, "P 3p": 1, "the rest": 4}, "states_at_the_fermi_level_per_eV_per_atom_of_its_element": {"Ni 3d": 0.11, "P 3p": 0.003, "O 2p": 0.057}}, "structure": {"cell": {"a": 6.989, "b": 7.823, "c": 9.256, "beta": 110.27}, "sites": [["Ni", "2a", 0, 0, 0], ["Ni", "4e", 0.1869, 0.1261, 0.5224], ["P", "4e", 0.1092, 0.7165, 0.8012], ["P", "4e", 0.4044, 0.0463, 0.2948], ["O", "4e", -0.0096, 0.7168, 0.6257], ["O", "4e", 0.026, 0.5834, 0.8877], ["O", "4e", 0.1408, 0.6138, 0.3775], ["O", "4e", 0.2777, 0.1189, 0.1386], ["O", "4e", 0.3212, 0.6422, 0.8045], ["O", "4e", 0.3823, 0.1515, 0.4271], ["O", "4e", 0.371, 0.5178, 0.1811]], "relaxed_in": "r²SCAN+U (U = 2.4 eV on Ni)", "starting_structure": "a calculated one from the Alexandria database"}, "ground_state": {"method": "r²SCAN+U", "program": "our DFT code", "energy_above_hull_meV_per_atom": 91, "magnetic_order": "ferromagnetic", "kind_of_order_is_decided_in_this_method": false}, "notes_on_the_results": {"notes": ["Within 1.5 eV of the Fermi level the density of states, per eV and atom and averaged over about 0.1 eV, is highest (0.84) at −1.30 eV. Within 1.5 eV of the Fermi level it is lowest (0.000) at the upper end of that range.", "The remaining notes are on the crystal's structure and ground state.", "The magnetic order is undecided, since the lowest states are too close to rank with confidence.", "The electrons with a U may settle in several states, and this is the lowest that a search found in this cell.", "The crystal comes out as a metal with its U, which suits insulators: a U favours moments, and an order of charges or orbitals that would open a gap can be missed."]}, "run_times": {"this_property": ["Our DFT code, r²SCAN+U single point with density of states (42 atoms, 120 k-points, 720-point k-mesh for the density of states, spin-polarised): 7.1 min on 16 vCPUs (AMD EPYC)."]}}